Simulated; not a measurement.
{"series": "Monolayers of SnS's type, with Pb and X above, Pb and Te below", "what_changes": "the element X", "about": "These values are gathered from the members' own records, and the series may have further members that aren't given here. A pair of members is compared in the methods that have both. The methods disagree on it if two put it in opposite orders, each by more than any stated margin, and it's otherwise too close to tell if one is within that margin. Signs are counted likewise. A percentage is null where the mean size is within the margin. Agreement between methods doesn't show that they're right.", "quantities": [{"quantity": "the size of the polarisation along x, in pC/m", "methods_and_checks": ["Plane-wave PAW DFT in VASP, for free-standing layers with static nuclei, each in its method's own structure. Any values in HSE06 or the RPA are instead single points on the r²SCAN+rVV10 structures. Each layer's type of structure is assumed, and it may never have been made in that form. The layer has two puckered planes, in a rectangular cell of 4 atoms. Its polar shift is the metals' along x (armchair), against the chalcogens that they face across the layer. The barrier is the top of the path over the polar form, with that form's lattice held. A free lattice could instead turn its polar axis by way of the form with the shift along the diagonal, which lies far lower. Polarisations, energies and gaps weren't checked against measurements. r²SCAN+rVV10's polar displacements are 21% off those measured in bulk crystals."], "members": [{"member": "PbTe", "r²SCAN+rVV10": 0.0, "r²SCAN": 0.0, "PBEsol": 0.0, "LDA": 0.0}, {"member": "Pb₂STe (Pb and S above, Pb and Te below)", "note": "In r²SCAN+rVV10 another form lies lower. In LDA its energies are single points with 20×20 k-points, which is finer than in most cases.", "r²SCAN+rVV10": 181.0, "r²SCAN": 193.0, "PBEsol": 163.0, "LDA": 161.0, "HSE06": 179.0}, {"member": "Pb₂SeTe (Pb and Se above, Pb and Te below)", "note": "In PBEsol its energies are single points with 20×20 k-points, which is finer than in most cases.", "r²SCAN+rVV10": 123.0, "r²SCAN": 143.0, "PBEsol": 60.0, "HSE06": 122.0, "LDA": 0.0}], "agreement": {"margin": 2.0, "all methods": {"on_each_member's_sign": {"agree": 1, "disagree": 0, "too_close_to_tell": 2}, "on_each_pair's_order": {"agree": 2, "disagree": 0, "too_close_to_tell": 1}}, "r²SCAN against r²SCAN+rVV10": {"on_each_member's_sign": {"agree": 2, "disagree": 0, "too_close_to_tell": 1}, "on_each_pair's_order": {"agree": 3, "disagree": 0}, "mean_difference": 10.7, "mean_absolute_difference_as_percent_of_the_mean_size": 10.5, "mean_absolute_difference_in_changes_between_members_as_percent_of_their_mean_size": 11.0}, "PBEsol against r²SCAN+rVV10": {"on_each_member's_sign": {"agree": 2, "disagree": 0, "too_close_to_tell": 1}, "on_each_pair's_order": {"agree": 3, "disagree": 0}, "mean_difference": -27.0, "mean_absolute_difference_as_percent_of_the_mean_size": 26.6, "mean_absolute_difference_in_changes_between_members_as_percent_of_their_mean_size": 34.8}, "LDA against r²SCAN+rVV10": {"on_each_member's_sign": {"agree": 1, "disagree": 0, "too_close_to_tell": 2}, "on_each_pair's_order": {"agree": 2, "disagree": 0, "too_close_to_tell": 1}, "mean_difference": -47.7, "mean_absolute_difference_as_percent_of_the_mean_size": 47.0, "mean_absolute_difference_in_changes_between_members_as_percent_of_their_mean_size": 68.0}, "HSE06 against r²SCAN+rVV10": {"on_each_member's_sign": {"agree": 2, "disagree": 0}, "on_each_pair's_order": {"agree": 1, "disagree": 0}, "mean_difference": -1.5, "mean_absolute_difference_as_percent_of_the_mean_size": 1.0, "mean_absolute_difference_in_changes_between_members_as_percent_of_their_mean_size": 1.7}}}, {"quantity": "the energy with no polar shift over the polar form's, on that form's lattice, in meV per cell", "methods_and_checks": ["Plane-wave PAW DFT in VASP, for free-standing layers with static nuclei, each in its method's own structure. Any values in HSE06 or the RPA are instead single points on the r²SCAN+rVV10 structures. Each layer's type of structure is assumed, and it may never have been made in that form. The layer has two puckered planes, in a rectangular cell of 4 atoms. Its polar shift is the metals' along x (armchair), against the chalcogens that they face across the layer. The barrier is the top of the path over the polar form, with that form's lattice held. A free lattice could instead turn its polar axis by way of the form with the shift along the diagonal, which lies far lower. Polarisations, energies and gaps weren't checked against measurements. r²SCAN+rVV10's polar displacements are 21% off those measured in bulk crystals."], "members": [{"member": "PbTe", "r²SCAN+rVV10": 0.02, "r²SCAN": 0.0, "PBEsol": 0.0, "LDA": 0.0}, {"member": "Pb₂STe (Pb and S above, Pb and Te below)", "note": "In r²SCAN+rVV10 another form lies lower. In LDA its energies are single points with 20×20 k-points, which is finer than in most cases.", "r²SCAN+rVV10": 78.39, "r²SCAN": 102.97, "PBEsol": 47.73, "LDA": 37.12, "HSE06": 90.23}, {"member": "Pb₂SeTe (Pb and Se above, Pb and Te below)", "note": "In PBEsol its energies are single points with 20×20 k-points, which is finer than in most cases.", "r²SCAN+rVV10": 11.84, "r²SCAN": 22.18, "PBEsol": 0.53, "LDA": 0.02, "HSE06": 14.31}], "agreement": {"margin": 0.5, "all methods": {"on_each_member's_sign": {"agree": 1, "disagree": 0, "too_close_to_tell": 2}, "on_each_pair's_order": {"agree": 2, "disagree": 0, "too_close_to_tell": 1}}, "r²SCAN against r²SCAN+rVV10": {"on_each_member's_sign": {"agree": 2, "disagree": 0, "too_close_to_tell": 1}, "on_each_pair's_order": {"agree": 3, "disagree": 0}, "mean_difference": 11.6, "mean_absolute_difference_as_percent_of_the_mean_size": 38.7, "mean_absolute_difference_in_changes_between_members_as_percent_of_their_mean_size": 31.4}, "PBEsol against r²SCAN+rVV10": {"on_each_member's_sign": {"agree": 2, "disagree": 0, "too_close_to_tell": 1}, "on_each_pair's_order": {"agree": 3, "disagree": 0}, "mean_difference": -14.0, "mean_absolute_difference_as_percent_of_the_mean_size": 46.5, "mean_absolute_difference_in_changes_between_members_as_percent_of_their_mean_size": 39.1}, "LDA against r²SCAN+rVV10": {"on_each_member's_sign": {"agree": 1, "disagree": 0, "too_close_to_tell": 2}, "on_each_pair's_order": {"agree": 2, "disagree": 0, "too_close_to_tell": 1}, "mean_difference": -17.7, "mean_absolute_difference_as_percent_of_the_mean_size": 58.8, "mean_absolute_difference_in_changes_between_members_as_percent_of_their_mean_size": 52.6}, "HSE06 against r²SCAN+rVV10": {"on_each_member's_sign": {"agree": 2, "disagree": 0}, "on_each_pair's_order": {"agree": 1, "disagree": 0}, "mean_difference": 7.16, "mean_absolute_difference_as_percent_of_the_mean_size": 15.9, "mean_absolute_difference_in_changes_between_members_as_percent_of_their_mean_size": 14.1}}}, {"quantity": "the polar shift along x, in Å", "methods_and_checks": ["Plane-wave PAW DFT in VASP, for free-standing layers with static nuclei, each in its method's own structure. Any values in HSE06 or the RPA are instead single points on the r²SCAN+rVV10 structures. Each layer's type of structure is assumed, and it may never have been made in that form. The layer has two puckered planes, in a rectangular cell of 4 atoms. Its polar shift is the metals' along x (armchair), against the chalcogens that they face across the layer. The barrier is the top of the path over the polar form, with that form's lattice held. A free lattice could instead turn its polar axis by way of the form with the shift along the diagonal, which lies far lower. Polarisations, energies and gaps weren't checked against measurements. r²SCAN+rVV10's polar displacements are 21% off those measured in bulk crystals."], "members": [{"member": "PbTe", "r²SCAN+rVV10": 0.002, "r²SCAN": 0.002, "PBEsol": 0.0, "LDA": 0.0}, {"member": "Pb₂STe (Pb and S above, Pb and Te below)", "note": "In r²SCAN+rVV10 another form lies lower. In LDA its energies are single points with 20×20 k-points, which is finer than in most cases.", "r²SCAN+rVV10": 0.282, "r²SCAN": 0.312, "PBEsol": 0.241, "LDA": 0.223}, {"member": "Pb₂SeTe (Pb and Se above, Pb and Te below)", "note": "In PBEsol its energies are single points with 20×20 k-points, which is finer than in most cases.", "r²SCAN+rVV10": 0.167, "r²SCAN": 0.201, "PBEsol": 0.073, "LDA": 0.028}], "agreement": {"margin": 0.01, "all methods": {"on_each_member's_sign": {"agree": 2, "disagree": 0, "too_close_to_tell": 1}, "on_each_pair's_order": {"agree": 3, "disagree": 0}}, "r²SCAN against r²SCAN+rVV10": {"on_each_member's_sign": {"agree": 2, "disagree": 0, "too_close_to_tell": 1}, "on_each_pair's_order": {"agree": 3, "disagree": 0}, "mean_difference": 0.0213, "mean_absolute_difference_as_percent_of_the_mean_size": 14.2, "mean_absolute_difference_in_changes_between_members_as_percent_of_their_mean_size": 12.1}, "PBEsol against r²SCAN+rVV10": {"on_each_member's_sign": {"agree": 2, "disagree": 0, "too_close_to_tell": 1}, "on_each_pair's_order": {"agree": 3, "disagree": 0}, "mean_difference": -0.0457, "mean_absolute_difference_as_percent_of_the_mean_size": 30.4, "mean_absolute_difference_in_changes_between_members_as_percent_of_their_mean_size": 32.9}, "LDA against r²SCAN+rVV10": {"on_each_member's_sign": {"agree": 2, "disagree": 0, "too_close_to_tell": 1}, "on_each_pair's_order": {"agree": 3, "disagree": 0}, "mean_difference": -0.0667, "mean_absolute_difference_as_percent_of_the_mean_size": 44.3, "mean_absolute_difference_in_changes_between_members_as_percent_of_their_mean_size": 48.9}}}, {"quantity": "the gap, in eV", "methods_and_checks": ["Plane-wave PAW DFT in VASP, for free-standing layers with static nuclei, each in its method's own structure. Any values in HSE06 or the RPA are instead single points on the r²SCAN+rVV10 structures. Each layer's type of structure is assumed, and it may never have been made in that form. The layer has two puckered planes, in a rectangular cell of 4 atoms. Its polar shift is the metals' along x (armchair), against the chalcogens that they face across the layer. The barrier is the top of the path over the polar form, with that form's lattice held. A free lattice could instead turn its polar axis by way of the form with the shift along the diagonal, which lies far lower. Polarisations, energies and gaps weren't checked against measurements. r²SCAN+rVV10's polar displacements are 21% off those measured in bulk crystals."], "members": [{"member": "PbTe", "r²SCAN+rVV10": 1.515, "r²SCAN": 1.549, "PBEsol": 1.149, "LDA": 1.069, "HSE06": 1.678}, {"member": "Pb₂STe (Pb and S above, Pb and Te below)", "note": "In r²SCAN+rVV10 another form lies lower. In LDA its energies are single points with 20×20 k-points, which is finer than in most cases.", "r²SCAN+rVV10": 1.294, "r²SCAN": 1.371, "PBEsol": 0.949, "LDA": 0.866, "HSE06": 1.49}, {"member": "Pb₂SeTe (Pb and Se above, Pb and Te below)", "note": "In PBEsol its energies are single points with 20×20 k-points, which is finer than in most cases.", "r²SCAN+rVV10": 1.333, "r²SCAN": 1.404, "PBEsol": 0.926, "LDA": 0.827, "HSE06": 1.524}], "agreement": {"margin": 0.02, "all methods": {"on_each_member's_sign": {"agree": 3, "disagree": 0}, "on_each_pair's_order": {"agree": 2, "disagree": 1}}, "r²SCAN against r²SCAN+rVV10": {"on_each_member's_sign": {"agree": 3, "disagree": 0}, "on_each_pair's_order": {"agree": 3, "disagree": 0}, "mean_difference": 0.0607, "mean_absolute_difference_as_percent_of_the_mean_size": 4.4, "mean_absolute_difference_in_changes_between_members_as_percent_of_their_mean_size": 19.5}, "PBEsol against r²SCAN+rVV10": {"on_each_member's_sign": {"agree": 3, "disagree": 0}, "on_each_pair's_order": {"agree": 2, "disagree": 1}, "mean_difference": -0.373, "mean_absolute_difference_as_percent_of_the_mean_size": 27.0, "mean_absolute_difference_in_changes_between_members_as_percent_of_their_mean_size": 28.1}, "LDA against r²SCAN+rVV10": {"on_each_member's_sign": {"agree": 3, "disagree": 0}, "on_each_pair's_order": {"agree": 2, "disagree": 1}, "mean_difference": -0.46, "mean_absolute_difference_as_percent_of_the_mean_size": 33.3, "mean_absolute_difference_in_changes_between_members_as_percent_of_their_mean_size": 35.3}, "HSE06 against r²SCAN+rVV10": {"on_each_member's_sign": {"agree": 3, "disagree": 0}, "on_each_pair's_order": {"agree": 3, "disagree": 0}, "mean_difference": 0.183, "mean_absolute_difference_as_percent_of_the_mean_size": 13.3, "mean_absolute_difference_in_changes_between_members_as_percent_of_their_mean_size": 14.9}}}, {"quantity": "the barrier to uniform reversal with the lattice held, in meV per cell", "methods_and_checks": ["Plane-wave PAW DFT in VASP, for free-standing layers with static nuclei, each in its method's own structure. Any values in HSE06 or the RPA are instead single points on the r²SCAN+rVV10 structures. Each layer's type of structure is assumed, and it may never have been made in that form. The layer has two puckered planes, in a rectangular cell of 4 atoms. Its polar shift is the metals' along x (armchair), against the chalcogens that they face across the layer. The barrier is the top of the path over the polar form, with that form's lattice held. A free lattice could instead turn its polar axis by way of the form with the shift along the diagonal, which lies far lower. Polarisations, energies and gaps weren't checked against measurements. r²SCAN+rVV10's polar displacements are 21% off those measured in bulk crystals."], "members": [{"member": "Pb₂STe (Pb and S above, Pb and Te below)", "note": "In r²SCAN+rVV10 another form lies lower. In LDA its energies are single points with 20×20 k-points, which is finer than in most cases.", "r²SCAN+rVV10": 39.29, "r²SCAN": 52.29, "PBEsol": 23.07, "LDA": 18.1, "HSE06": 43.6}, {"member": "Pb₂SeTe (Pb and Se above, Pb and Te below)", "note": "In PBEsol its energies are single points with 20×20 k-points, which is finer than in most cases.", "r²SCAN+rVV10": 5.5, "r²SCAN": 10.43, "PBEsol": 0.22, "HSE06": 6.34}], "agreement": {"margin": 0.5, "all methods": {"on_each_member's_sign": {"agree": 1, "disagree": 0, "too_close_to_tell": 1}, "on_each_pair's_order": {"agree": 1, "disagree": 0}}, "r²SCAN against r²SCAN+rVV10": {"on_each_member's_sign": {"agree": 2, "disagree": 0}, "on_each_pair's_order": {"agree": 1, "disagree": 0}, "mean_difference": 8.96, "mean_absolute_difference_as_percent_of_the_mean_size": 40.0, "mean_absolute_difference_in_changes_between_members_as_percent_of_their_mean_size": 23.9}, "PBEsol against r²SCAN+rVV10": {"on_each_member's_sign": {"agree": 1, "disagree": 0, "too_close_to_tell": 1}, "on_each_pair's_order": {"agree": 1, "disagree": 0}, "mean_difference": -10.8, "mean_absolute_difference_as_percent_of_the_mean_size": 48.0, "mean_absolute_difference_in_changes_between_members_as_percent_of_their_mean_size": 32.4}, "HSE06 against r²SCAN+rVV10": {"on_each_member's_sign": {"agree": 2, "disagree": 0}, "on_each_pair's_order": {"agree": 1, "disagree": 0}, "mean_difference": 2.58, "mean_absolute_difference_as_percent_of_the_mean_size": 11.5, "mean_absolute_difference_in_changes_between_members_as_percent_of_their_mean_size": 10.3}}}]}